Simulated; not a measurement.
{"formula": "NaCr2AmO8", "space_group": "I-4m2", "property": "band gap", "method": {"name": "HSE06, without phonons or spin–orbit coupling", "program": "our DFT code", "known_error": "We have no test on such magnets, and in our tests on four magnetic dioxides of actinides HSE06 missed the measured gap by 0.3 eV on average."}, "notes": ["The least direct gap is taken within one spin.", "With americium this gap may depend on the code: in our one test, of its diiodide, VASP's was 0.4 eV narrower than our DFT code's.", "HSE06 with spin–orbit coupling isn't set up here for magnets.", "Spin–orbit coupling, which is left out, splits a partly filled f shell, and may change this gap markedly.", "Coordinates of k are in the reciprocal axes of the conventional cell.", "The remaining notes are on the crystal's structure and ground state.", "Nearly all the compounds of Am from which the hull is built are copies of like elements' compounds, so a missing competing phase is likelier than usual.", "A partly filled 5f shell has several states in r²SCAN, and a calculation can end in one that is up to 0.1 eV per atom above the lowest, with another gap and another ranking of the magnetic orders. In our tests against measurement, r²SCAN bound trivalent americium too weakly, by about 0.8 eV for each Am atom, and tetravalent by 0.4. So it can make americium divalent where it really isn't.", "The ground state's moments on americium are the spins alone, without the orbital moments that spin–orbit coupling brings. In trivalent americium, the usual kind, the orbital moment cancels the spin, so americium may really have no moment.", "r²SCAN puts the filled 5f levels of americium too high and the empty ones too low, so the real gap may be much wider than r²SCAN's, as it was by 1.5 to 2 eV in our tests of three dioxides.", "The ground state's two gaps alone don't show whether spin–orbit coupling has inverted the bands.", "r²SCAN can choose the wrong magnetic order, or give one to a crystal that really has none."], "caution": "The crystal's structure or ground state is in some doubt; see the notes after the results.", "values": {"band_gap_eV": 2.26, "gap_type": "indirect, but nearly direct", "valence_top_at": "zone-boundary point k = (0.5, 0.5, 0)", "conduction_bottom_at": "Γ", "least_direct_gap_eV": 2.28, "least_direct_gap_at": "Γ", "band_gap_with_spin_orbit_eV": null}, "structure": {"cell": {"a": 7.248, "c": 6.288}, "sites": [["Na", "2a", 0, 0, 0], ["Cr", "2b", 0, 0, 0.5], ["Cr", "2c", 0, 0.5, 0.25], ["Am", "2d", 0, 0.5, 0.75], ["O", "8i", 0.1827, 0, 0.3456], ["O", "8i", 0.3231, 0, 0.9133]], "relaxed_in": "r²SCAN", "starting_structure": "a guess, made by putting other elements into another crystal's structure, with its cell estimated from like compounds, by learned potentials and a fit to DFT's volumes"}, "ground_state": {"method": "r²SCAN", "program": "our DFT code", "energy_above_hull_meV_per_atom": 0, "band_gap_eV": 0.58, "band_gap_with_spin_orbit_eV": 0.26, "magnetic_order": "ferromagnetic", "kind_of_order_is_decided_in_this_method": false}, "notes_on_the_results": {"notes": ["Both edges belong to the majority spin.", "The remaining notes are on the crystal's structure and ground state.", "A distortion to a lower symmetry strains the crystal by up to 0.4% and shifts atoms by up to 0.02 Å, which is averaged out in the structure that is given."]}, "run_times": {"this_property": ["Our DFT code, HSE06 single point with band energies, 2 runs (12 atoms, 45 k-points, bands at 6 k-points, spin-polarised): 82 s to 2.8 min each on 16 vCPUs.", "Our DFT code, PBEsol+U single point, 2 runs (12 atoms, 3×3×3 k-mesh, spin-polarised): 14 to 18 s each on 4 vCPUs (Intel Xeon).", "Our DFT code, PBEsol+U search for the lowest filling of the orbitals (12 atoms, 3×3×3 k-mesh, spin-polarised, light settings): 1.8 min on 4 vCPUs (Intel Xeon).", "Together these used 76 vCPU-minutes."]}}